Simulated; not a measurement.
{"formula": "SrCa7Mn5Ti3O23", "space_group": "P1", "property": "plasma frequency and Fermi velocity", "method": {"name": "r²SCAN+U (U = 1.7 eV on Mn and 1.4 eV on Ti)", "program": "The DFT code and BoltzTraP2 26.3.1", "known_error": "In our tests on 28 metals, its plasma frequencies missed the measured ones by 13% in the median and were mostly too high, most of all in the magnets Fe and FeSn, at 1.7 and 2.6 times the measured."}, "notes": ["BoltzTraP2 interpolated the bands from 220 irreducible k-points. The sums over the Fermi surface are at 300 K, without spin–orbit coupling. The plasma frequency is Drude's, unscreened. All electrons are taken to have one mean free path λ, which isn't calculated. Correlations that make electrons heavier are left out.", "These figures depend on the U, and this method can leave a real Mott insulator metallic.", "These are the figures of the magnetic order that is given, and can change much with that order.", "The remaining notes are on the crystal's structure and ground state.", "r²SCAN+U can choose the wrong magnetic order, or give one to a crystal that really has none."], "caution": "The crystal's structure or ground state is in some doubt; see the notes after the results.", "values": {"plasma_frequency_eV": 1.48, "rms_fermi_velocity_1e5_m_per_s": 4.69, "resistivity_times_mean_free_path_1e-16_ohm_m2": 109, "lowest_plasma_frequency_eV": 1.24, "highest_plasma_frequency_eV": 1.68, "resistivity_times_mean_free_path_along_best_axis_1e-16_ohm_m2": 89.9, "resistivity_times_mean_free_path_along_worst_axis_1e-16_ohm_m2": 170, "spin_polarisation_of_current_percent": 100}, "structure": {"cell": {"a": 7.578, "b": 7.592, "c": 7.61, "alpha": 89.83, "beta": 89.72, "gamma": 89.86}, "sites": [["Sr", "1a", -0.001, -0.0003, -0.0017], ["Ca", "1a", 0.4656, 0.5137, 0.9773], ["Ca", "1a", 0.4813, 0.5232, 0.4822], ["Ca", "1a", 0.5092, 0.0003, 0.0079], ["Ca", "1a", 0.5082, 0.9954, 0.5294], ["Ca", "1a", 0.9653, 0.5141, 0.9662], ["Ca", "1a", 0.966, 0.5082, 0.4939], ["Ca", "1a", 0.9903, 0.9865, 0.5162], ["Mn", "1a", 0.2347, 0.2592, 0.7488], ["Mn", "1a", 0.2392, 0.7535, 0.7424], ["Mn", "1a", 0.2397, 0.7556, 0.2515], ["Mn", "1a", 0.7329, 0.2579, 0.7485], ["Mn", "1a", 0.7342, 0.7541, 0.7491], ["Ti", "1a", 0.2299, 0.265, 0.231], ["Ti", "1a", 0.7363, 0.2563, 0.2547], ["Ti", "1a", 0.7391, 0.7532, 0.2468], ["O", "1a", 0.1918, 0.302, 0.0064], ["O", "1a", 0.2028, 0.0104, 0.7423], ["O", "1a", 0.2056, 0.719, 0.9987], ["O", "1a", 0.2099, 0.5049, 0.3067], ["O", "1a", 0.2748, 0.0077, 0.2212], ["O", "1a", 0.2814, 0.7886, 0.4953], ["O", "1a", 0.2798, 0.5036, 0.7111], ["O", "1a", 0.4818, 0.2967, 0.2363], ["O", "1a", 0.4824, 0.2159, 0.7787], ["O", "1a", 0.4863, 0.7902, 0.7843], ["O", "1a", 0.4864, 0.7136, 0.216], ["O", "1a", 0.6962, 0.2886, 0.5071], ["O", "1a", 0.6977, 0.0052, 0.2736], ["O", "1a", 0.7047, 0.506, 0.7849], ["O", "1a", 0.7061, 0.7306, 0.5036], ["O", "1a", 0.761, 0.2313, 0.0017], ["O", "1a", 0.7633, 0.7788, 0.9962], ["O", "1a", 0.7631, 0.0062, 0.7186], ["O", "1a", 0.7861, 0.5047, 0.2308], ["O", "1a", 0.985, 0.2935, 0.713], ["O", "1a", 0.9871, 0.7221, 0.7159], ["O", "1a", 0.9925, 0.791, 0.2814], ["O", "1a", 0.9946, 0.2182, 0.3108]], "relaxed_in": "r²SCAN+U (U = 1.7 eV on Mn and 1.4 eV on Ti)", "starting_structure": "a calculated one from the Alexandria database"}, "ground_state": {"method": "r²SCAN+U", "program": "dft", "energy_above_hull_meV_per_atom": 40, "magnetic_order": "ferromagnetic"}, "notes_on_the_results": {"notes": ["The plasma frequency is 1.68 eV along b, 1.49 at 3° from c and 1.24 at 3° from the normal to the bc plane, with a root mean square of 1.48.", "The resistivity times λ is 89.9 × 10⁻¹⁶ Ω m² along b, 95.0 along c and 170 normal to the bc plane, with a harmonic mean of 109.", "The mean plasma frequency is 1.48 eV for the majority spin and 0.00 eV for the minority spin, which add in squares. In these sums the two spins have 0.04 and 0.00 states per eV and atom. With one relaxation time, the current's spin polarisation is 100%, in favour of the majority spin.", "The remaining notes are on the crystal's structure and ground state.", "The ground state's Fermi level lies about 0.8 eV above a gap of about 0.4 eV, with 1 electron between them for every 39 atoms.", "The crystal comes out as a metal with its U, which suits insulators: a U favours moments, and an order of charges or orbitals that would open a gap can be missed."]}, "run_times": {"this_property": ["r²SCAN+U single point with band energies, 3 runs (39 atoms, 200 k-points, spin-polarised): from 6.0 min (bands at 92 k-points) to 11 min (bands at 320 k-points) on 16 vCPUs (AMD EPYC), summing to 24 min.", "BoltzTraP2, band interpolation and Boltzmann transport, 2 runs (39 atoms, 4 bands): 3 s (92 irreducible k-points) and 3 s (220 irreducible k-points) on 4 vCPUs (AMD EPYC).", "Together these used 6.4 vCPU-hours."]}}